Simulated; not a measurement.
{"formula": "AgReO4", "space_group": "I4_1/a", "property": "dielectric response", "method": {"name": "r²SCAN perturbation theory, at 0 K", "program": "our DFT code", "known_error": "In our tests against measurements, in r²SCAN, electronic permittivities under 5, in transition metals' compounds, were typically 10% off (4 crystals), and static ones under 20 were 4% off (85, mostly measured at room temperature)."}, "notes": ["The indices and the reflectance, at normal incidence, hold well below the gap and above the vibrations, and the polarisability is by Clausius and Mossotti's relation. A single permittivity is a mean over directions, and the single index and the reflectance follow from the mean electronic permittivity. The principal indices are listed lowest first, and the birefringence is their spread.", "Tensors have x along a and y in the plane of a and b, and a Born tensor is that of the atom at its site's listed position, with a row for each direction of the field.", "The listed frequencies are harmonic, at Γ and transverse, with each degenerate set given once. Stability away from Γ wasn't calculated.", "The values leave out spin–orbit coupling.", "The remaining notes are on the crystal's structure and ground state.", "r²SCAN puts Cu's and Ag's filled d levels too high, so such a compound's gap is typically 0.8 to 1.5 eV too narrow, and can close."], "structure": {"origin_choice": 2, "cell": {"a": 5.366, "c": 11.583}, "sites": [["Ag", "4a", 0, 0.25, 0.125], ["Re", "4b", 0, 0.25, 0.625], ["O", "16f", 0.1361, 0.02, 0.7097]], "relaxed_in": "r²SCAN", "starting_structure": "a measured one from the Crystallography Open Database"}, "values": {"static_permittivity": 8.21, "electronic_permittivity": 4.28, "ionic_permittivity": 3.93, "refractive_index": 2.07, "principal_refractive_indices": [2.066, 2.069, 2.069], "birefringence": 0.003, "reflectance_below_the_gap": 0.121, "electronic_polarisability_Å3_per_formula_unit": 10.4, "static_permittivity_tensor": [[8.59, 0, 0], [0, 8.59, 0], [0, 0, 7.46]], "electronic_permittivity_tensor": [[4.28, 0, 0], [0, 4.28, 0], [0, 0, 4.27]], "born_charges_e": [{"site": "Ag", "mean": 1.46, "tensor": [[1.48, -0.08, 0], [0.08, 1.48, 0], [0, 0, 1.4]]}, {"site": "Re", "mean": 4.2, "tensor": [[4.04, 0.14, 0], [-0.14, 4.04, 0], [0, 0, 4.51]]}, {"site": "O", "mean": -1.41, "tensor": [[-1.12, 0.64, -0.67], [0.67, -1.64, 0.78], [-0.61, 0.79, -1.48]]}], "infrared_active_frequencies_cm-1": [80, 89, 105, 265, 290, 389, 865, 877], "permittivity_that_each_adds": [2.01, 0.57, 0.22, 0.28, 0.26, 0.0, 0.21, 0.38], "other_optical_frequencies_cm-1": [65, 68, 90, 102, 160, 198, 219, 308, 328, 373, 376, 377, 868, 905, 954, 958], "highest_polar_longitudinal_frequency_cm-1": 935}, "measured": ["The measured highest Raman-active phonon that isn't an LO mode is 943 cm⁻¹, by Raman scattering, on a powder (Wang et al., Materials, 2019).", "A measured frequency includes anharmonicity, which a harmonic one leaves out, and a mode that the measurement doesn't see can lie higher.", "Measured: highest zone-centre phonon 943 cm⁻¹ (powder, Raman)."], "ground_state": {"method": "r²SCAN", "program": "our DFT code", "energy_above_hull_meV_per_atom": 0, "magnetic_order": "none"}, "repeats": [{"of": "the dielectric response", "report": ["VASP calculated the response to a field from finite fields, and the vibrations at Γ from displacements in r²SCAN, for the crystal as our DFT code relaxed it.", "Electronic permittivity ε∞, with the ions held: 4.27 in the plane of a and b and 4.26 along c, with a mean of 4.27. Well below the gap and above the vibrations, the mean gives a refractive index of 2.066, and the birefringence is 0.002, with the lower index for a field along c.", "Born charges in e, as means over directions: Ag +1.46, Re +4.19, O −1.41 (principal values −2.84, −0.78 and −0.62).", "Static permittivity, with the ions free and the cell held: 8.58 in the plane of a and b and 7.45 along c, with a mean of 8.21. Of the 3.94 that the ions add to the mean, 1.92 comes from the vibration at 79 cm⁻¹ (kinetic energy 60% Ag, 21% O and 19% Re), 0.57 from that at 89 cm⁻¹ (70% Ag and 24% Re) and 0.38 from that at 884 cm⁻¹ (88% O and 12% Re). The polar vibrations' mean frequency, weighted by what each adds and taken over inverse squares, is 97 cm⁻¹.", "Optical vibrations at Γ, without the longitudinal shift, run from 64 to 964 cm⁻¹, and number 33. The lowest one's kinetic energy is 46% Re and 45% Ag, and the highest one's 100% O. With the field that a long polar wave brings, the polar vibrations reach 941 cm⁻¹ at most, so the highest frequency is still the 964 of one that isn't polar.", "VASP's response to a field is on a fixed k-mesh, and unlike our DFT code's has no test of its own error. We set its finite fields up to 2.5 times as strong as those from which VASP warns of tunnelling."]}], "notes_on_the_results": {"notes": ["Of the 3.93 that the ions add to the mean permittivity, 2.01 comes from the vibration at 80 cm⁻¹ (kinetic energy 65% Ag, 20% Re and 15% O), 0.57 from that at 89 cm⁻¹ (70% Ag and 24% Re) and 0.38 from that at 877 cm⁻¹ (88% O and 12% Re). The polar vibrations' mean frequency, weighted by what each adds and taken over inverse squares, is 97 cm⁻¹.", "The lowest optical vibration's kinetic energy is 47% Ag and 44% Re, and the highest one's 100% O.", "The structure's symmetry forbids piezoelectricity."]}, "run_times": {"this_property": ["Our DFT code, r²SCAN DFPT Γ-point phonons, permittivity and Born charges with their ground state (12 atoms, 5×5×5 k-mesh, further k-points of its own for the field's response): 30 s on 16 vCPUs (AMD EPYC)."]}}